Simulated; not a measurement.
{"series": "A molecule breaks one of a surface atom's bonds (the etchant: HX; the proton's relay: none; the surface: Si(111), with one H on each top Si atom; the site: 1; the bond: to *Si (a back bond); the atom's end groups: X₃; the atom's bonds to the solid: 1; the added atom: Si)", "what_changes": "the halogen X", "about": "These values are gathered from the members' own records, and the series may have further members that aren't given here. A pair of members is compared in the methods that have both. The methods disagree on it if two put it in opposite orders, each by more than any stated margin, and it's otherwise too close to tell if one is within that margin. Signs are counted likewise. A percentage is null where the mean size is within the margin. Agreement between methods doesn't show that they're right.", "quantities": [{"quantity": "the adsorption energy, in eV", "methods_and_checks": ["Plane-wave PAW DFT on slabs in VASP 6.6.1, with no zero-point terms. A learned potential proposed the structures, r²SCAN+rVV10 converged them, and any other method is a single point on those. Where 17 saddles from the same search were set against experiments, mostly for small molecules on silicon and metals, r²SCAN+rVV10's energy from the gas was off by 0.38 eV on average (70% of their mean size), and too low in 16. Against seven measured activation energies of eliminations from silanes, halodisilanes and germanes in the gas, r²SCAN+rVV10 with zero-point terms was off by 0.18 eV on average (8%), and missed our mark on the changes between like reactions (0.28 eV off, or about 100% of their mean size). On those molecules ωB97M-V (7%) and CCSD(T) (5%) met our marks. The highest step of one atom's removal didn't predict the measured activation energies of eight whole etches of Si and SiO₂, and missed our mark. Three of those, all by halogens or their atoms, had a stage for which no path to a stable product was found, and the other five were off by 0.8 eV on average (about 80%). These checks, and any counts of repeated searches, are from calculations in our DFT code, another code. The quickest 26 of 28 steps that were searched afresh in both codes had the same sort of outcome, though in one a search found only a part of the path. Their r²SCAN+rVV10 barriers and other energies differed by a mean 0.018 eV (under 2%), and by at most 0.05 eV but for two reaction energies (0.13 and 0.28 eV), whose searches probably found different products. The other 2 weren't compared. RPBE has no dispersion term, so can put a state that dispersion binds, as it does a large adsorbed molecule, far too high. The methods' agreement is therefore also counted without it."], "members": [{"member": "Br", "r²SCAN+rVV10": -0.22, "HSE06-D3(BJ)": -0.28, "rev-vdW-DF2": -0.24, "RPBE": 0.07}, {"member": "I", "r²SCAN+rVV10": -0.23, "HSE06-D3(BJ)": -0.35, "rev-vdW-DF2": -0.27, "RPBE": 0.07}], "agreement": {"margin": 0.03, "all methods but RPBE": {"on_each_member's_sign": {"agree": 2, "disagree": 0}, "on_each_pair's_order": {"agree": 0, "disagree": 0, "too_close_to_tell": 1}}, "all methods": {"on_each_member's_sign": {"agree": 0, "disagree": 2}, "on_each_pair's_order": {"agree": 0, "disagree": 0, "too_close_to_tell": 1}}, "HSE06-D3(BJ) against r²SCAN+rVV10": {"on_each_member's_sign": {"agree": 2, "disagree": 0}, "on_each_pair's_order": {"agree": 0, "disagree": 0, "too_close_to_tell": 1}, "mean_difference": -0.09, "mean_absolute_difference_as_percent_of_the_mean_size": 40.0, "mean_absolute_difference_in_changes_between_members_as_percent_of_their_mean_size": null}, "rev-vdW-DF2 against r²SCAN+rVV10": {"on_each_member's_sign": {"agree": 2, "disagree": 0}, "on_each_pair's_order": {"agree": 0, "disagree": 0, "too_close_to_tell": 1}, "mean_difference": -0.03, "mean_absolute_difference_as_percent_of_the_mean_size": 13.3, "mean_absolute_difference_in_changes_between_members_as_percent_of_their_mean_size": null}, "RPBE against r²SCAN+rVV10": {"on_each_member's_sign": {"agree": 0, "disagree": 2}, "on_each_pair's_order": {"agree": 0, "disagree": 0, "too_close_to_tell": 1}, "mean_difference": 0.295, "mean_absolute_difference_as_percent_of_the_mean_size": 131.1, "mean_absolute_difference_in_changes_between_members_as_percent_of_their_mean_size": null}}}, {"quantity": "the reaction energy, in eV", "methods_and_checks": ["Plane-wave PAW DFT on slabs in VASP 6.6.1, with no zero-point terms. A learned potential proposed the structures, r²SCAN+rVV10 converged them, and any other method is a single point on those. Where 17 saddles from the same search were set against experiments, mostly for small molecules on silicon and metals, r²SCAN+rVV10's energy from the gas was off by 0.38 eV on average (70% of their mean size), and too low in 16. Against seven measured activation energies of eliminations from silanes, halodisilanes and germanes in the gas, r²SCAN+rVV10 with zero-point terms was off by 0.18 eV on average (8%), and missed our mark on the changes between like reactions (0.28 eV off, or about 100% of their mean size). On those molecules ωB97M-V (7%) and CCSD(T) (5%) met our marks. The highest step of one atom's removal didn't predict the measured activation energies of eight whole etches of Si and SiO₂, and missed our mark. Three of those, all by halogens or their atoms, had a stage for which no path to a stable product was found, and the other five were off by 0.8 eV on average (about 80%). These checks, and any counts of repeated searches, are from calculations in our DFT code, another code. The quickest 26 of 28 steps that were searched afresh in both codes had the same sort of outcome, though in one a search found only a part of the path. Their r²SCAN+rVV10 barriers and other energies differed by a mean 0.018 eV (under 2%), and by at most 0.05 eV but for two reaction energies (0.13 and 0.28 eV), whose searches probably found different products. The other 2 weren't compared. RPBE has no dispersion term, so can put a state that dispersion binds, as it does a large adsorbed molecule, far too high. The methods' agreement is therefore also counted without it."], "members": [{"member": "Br", "r²SCAN+rVV10": -0.41, "HSE06-D3(BJ)": -0.04, "rev-vdW-DF2": -0.25, "RPBE": -1.0}, {"member": "I", "r²SCAN+rVV10": -0.35, "HSE06-D3(BJ)": 0.08, "rev-vdW-DF2": -0.2, "RPBE": -1.09}], "agreement": {"margin": 0.03, "all methods but RPBE": {"on_each_member's_sign": {"agree": 1, "disagree": 1}, "on_each_pair's_order": {"agree": 1, "disagree": 0}}, "all methods": {"on_each_member's_sign": {"agree": 1, "disagree": 1}, "on_each_pair's_order": {"agree": 0, "disagree": 1}}, "HSE06-D3(BJ) against r²SCAN+rVV10": {"on_each_member's_sign": {"agree": 1, "disagree": 1}, "on_each_pair's_order": {"agree": 1, "disagree": 0}, "mean_difference": 0.4, "mean_absolute_difference_as_percent_of_the_mean_size": 105.3, "mean_absolute_difference_in_changes_between_members_as_percent_of_their_mean_size": 100.0}, "rev-vdW-DF2 against r²SCAN+rVV10": {"on_each_member's_sign": {"agree": 2, "disagree": 0}, "on_each_pair's_order": {"agree": 1, "disagree": 0}, "mean_difference": 0.155, "mean_absolute_difference_as_percent_of_the_mean_size": 40.8, "mean_absolute_difference_in_changes_between_members_as_percent_of_their_mean_size": 16.7}, "RPBE against r²SCAN+rVV10": {"on_each_member's_sign": {"agree": 2, "disagree": 0}, "on_each_pair's_order": {"agree": 0, "disagree": 1}, "mean_difference": -0.665, "mean_absolute_difference_as_percent_of_the_mean_size": 175.0, "mean_absolute_difference_in_changes_between_members_as_percent_of_their_mean_size": 250.0}}}]}